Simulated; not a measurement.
{"title": "A matched pair for the selective deposition of Mo: MoO₂Cl₂, with aniline as the inhibitor, on Mo(110) and on ZrO₂", "precursor": "MoO₂Cl₂ [dichlorodioxomolybdenum]", "inhibitor": "aniline", "co-reactant": "H₂ [hydrogen]", "series": ["Selective deposition: MoO₂Cl₂ [dichlorodioxomolybdenum], after each inhibitor, on two surfaces. The first is bare Mo(110), and the second is hydroxylated monoclinic ZrO₂(-111), with 4.5 bridging OH per nm²", "Selective deposition: MoO₂Cl₂ [dichlorodioxomolybdenum], after aniline, on two surfaces. The first is bare Mo(110), and the second is each member in turn"], "method": "Plane-wave PAW DFT, on periodic slabs. Learned potentials quenched any glass and proposed the poses and paths, and r²SCAN+rVV10 refined the lowest, so it gives the structures, bond lengths and charges. The other functionals' energies are single points on those structures, with hybrids only where the slab has a gap. A lower pose or path may exist, and only a few sorts of first reaction were searched. On a layer those were up to three sorts at what is left of the surface, and one attack on the inhibitor.", "known_errors": "Such calculations failed our test of whether they predict a measured selectivity. A kinetic rule, which we fixed beforehand, turned their energies into a call of growth on one surface, on the other, or with no selectivity. It was right for 22 of 50 published cases (44%), where always saying “no selectivity” is right for 25. Of the 25 selective cases it got 6 and had 3 backwards, and it called 9 of the other 25 selective. Where all the functionals agreed it was right for 19 of 38. On 24 further cases it got 11, as does that same guess. This tests the slabs, the energies and that rule together, and says nothing of any one energy's accuracy. The simpler comparisons of rates that are given here weren't tested themselves, and neither they nor the methods' agreement should be read as a forecast of whether or where a film grows. Each surface is one small, ideal patch, which is taken to stay as it is. A rate is that of the most reactive site that was found, however scarce, so a face with few such sites can seem as reactive as one with many. Steps, grain boundaries, dirt, later reactions, the precursor's decomposition in the gas and the growth of nuclei are left out, so a ratio of first steps' rates isn't a film's selectivity. This method's transition states missed our check against measurements: r²SCAN+rVV10 put 18 of 19, mostly of small molecules on silicon and metals, lower against the gas than experiments do, and was off by 0.38 eV on average (76% of their mean size, or 3.7 decades in a rate at 250 °C), and rev-vdW-DF2 by 0.30 eV (59%). A second check judged r²SCAN+rVV10's mean errors by pass marks that we fixed beforehand. Its measurements are mostly of small molecules, and its desorptions mostly of weakly bound ones, near 200 K. The 55 free-energy barriers to desorption from metals were 22% off, mostly too high, which passes, but is no better than guessing one value for all (rev-vdW-DF2 was 30% off, mostly too low, and misses). Without Au and Ag r²SCAN+rVV10's error is 32%, which would miss. The 31 on bare oxides and graphite were 18% off, which passes (rev-vdW-DF2 was 29% off, and misses). The 20 prefactors of desorption were 1.5 decades off, mostly too high, which only just passes, but is no better than guessing one value for all. The 16 free-energy barriers to a first reaction on metals were 26% off, mostly too low, which misses (rev-vdW-DF2 was 26% off, mostly too low, and misses). The 14 free-energy barriers to a layer's decomposition on metals were 51% off, mostly too high, which misses, and is no better than guessing one value for all (rev-vdW-DF2 was 50% off, and misses). The worst was four times too high, in a perfect layer that left its fragments no free site, and 3 more layers gave no value. The 10 chances that a precursor reacts at a collision were 4.2 decades off, too high in 8, which misses, and is no better than guessing one value for all (rev-vdW-DF2 was 4.0 decades off, too high in 8, and misses). About half of those references are our estimates from the dose that saturates a face, whereas the calculation is for its best site. The 12 chances that H₂ or CH₄ reacts at a collision with a metal were 1.6 decades off, too high in 12, which passes (rev-vdW-DF2 was 1.0 decades off, too high in 10, and passes). The 43 full layers' densities were 27% off, which misses. On metals the outcome was right for 42 of 43 molecules that react on heating, and 18 of 27 that leave whole, which misses. Another 5 of its slowest cases hadn't ended. No rate was checked for a precursor of Mo, Ru or Hf, on a native oxide, or for any precursor on a layer.", "definitions": "Energies are electronic ones, in eV, with no zero-point term. A binding energy, a top and a reaction energy count from the surface and the molecule apart, and are negative where they lie lower. A reaction's top is its highest saddle, or what stands in for one, and its products may lie higher still. Its barrier is that top above the whole molecule's bound state, as it's given. No barrier was searched between that state and the gas or a path's start, so the desorption barrier is taken as the binding's size. A reaction's values are those of the site where its path was followed, and its product may lie lower at another. A table of the fastest reaction's rates takes each method's own fastest at each temperature. But on a layer each reaction's way in from the gas was followed too, and gives the top where it's the harder step. A layer's loss counts from the intact layer, with any co-reactant apart. It's that of one of the better-held molecules, so a weaker one may go sooner, and the last ones later. A method that has no value for it is given r²SCAN+rVV10's in the fates. Those and the uptakes are a freshly dosed layer's, before any co-reactant. A star marks what is bound to the surface, and ·H a molecule or ligand that has taken up a hydrogen.", "rates": {"about": "Rates are by transition-state theory, from each named method's energies on r²SCAN+rVV10's structures, with a value for each temperature. The spread is the range of the methods' logarithms. rev-vdW-DF2 and optB88-vdW are close kin, so their agreement shows little. Gases are ideal, with their translation, rigid rotation, symmetry number and spin. Calculated vibrations are r²SCAN+rVV10's harmonic ones, of the whole molecule and of the surface's light atoms that it engages. A small imaginary one counts as real, and any under 50 cm⁻¹ is raised to that. Vibrations from the clean face are r²SCAN+rVV10's harmonic ones for the same sort of state without the inhibitor, so they leave out any entropy that crowding takes. Estimated vibrations come from a rule of ours, which turns a gas's rigid motions into soft vibrations and is fitted to calculated ones, so their prefactors are only typical ones. On 919 calculated states, most of them outside that fit, it misses the free energy's thermal part by 12% on average (about 13-fold in a rate at 280 °C), and by far more with bulky ligands, so it's shifted to match a like calculated state where there is one. Every site is taken to cover 0.2 nm², to match the calculated one, to ignore its neighbours and to trap each molecule that strikes it while it's empty. Desorption follows from that by detailed balance. “At once” marks a constant over kT/h, about 10¹³ s⁻¹, where this theory fails and no spread is given. A reaction's rate is how fast an unreacted site is converted for good, if that were its only reaction. A product can fall back until its by-product leaves, or until a further step uses it up, which is assumed to take a second. Only the time that a site spends unreacted is counted, so a rate can exceed that step's. A reaction with no barrier, whose product lies below the bound molecule, is taken straight from the gas, with no wait as that molecule, so its rate is an upper limit. A layer's group that leaves as a molecule counts as lost only once it's in the gas. An H atom that splits off an arriving molecule on a metal is assumed not to return. The rate includes the wait for a molecule, so it can't exceed the collisions, and methods that all reach that limit may still differ on the barrier. Tunnelling, other conformers and a weakly bound molecule's free gliding are left out, so the spread isn't the whole error. These are single steps on an ideal face, and not rates of growth.", "celsius": [250, 400, 550], "pressures_Pa": {"precursor": 10, "inhibitor": 100, "co-reactant": 100}}, "surfaces": {"Mo(110)": {"is": "bare Mo(110)", "work_function_eV": {"r²SCAN+rVV10": 4.74}}, "ZrO₂": {"is": "hydroxylated monoclinic ZrO₂(-111), with 4.5 bridging OH per nm²", "note": "Every OH bridges two Zr, whereas half of those on the like face of HfO₂ are terminal, so the two differ in their sites as well as their cation.", "slab's_band_edges_from_the_vacuum_eV": {"r²SCAN+rVV10": {"highest_filled": -6.52, "lowest_empty": -2.09}, "HSE06-D3(BJ)": {"highest_filled": -7.22, "lowest_empty": -1.67}}}}, "precursor_on_the_clean_surfaces": {"Mo(110)": {"doubts": ["Some of these results are doubtful; see the notes after them."], "whole_molecule": {"held_by": "4 bonds between its Mo and the face's Mo, 4 bonds between its O and the face's Mo and 5 bonds between its Cl and the face's Mo", "shortest_distances_Å": {"its Mo to the face's Mo": 2.39, "its O to the face's Mo": 1.91, "its Cl to the face's Mo": 2.51}, "its_most_stretched_bond": "Mo–Cl, by 27%", "bader_charge_of_the_bound_molecule_e": -2.42, "binding_energy_eV": {"r²SCAN+rVV10": -5.06, "rev-vdW-DF2": -4.54, "optB88-vdW": -4.52, "spread": "0.54 eV (11%)"}, "vibrations": "calculated", "desorption": {"log10_prefactor_per_second_at_400_C": 17.6, "log10_rate_constant_per_second": {"r²SCAN+rVV10": [-30.1, -19.5, -12.7], "rev-vdW-DF2": [-25.1, -15.5, -9.5], "optB88-vdW": [-24.9, -15.4, -9.4], "spread": [5.2, 4.1, 3.3]}}}, "fastest_reaction_by_r²SCAN+rVV10_at_400_C": {"equation": "MoO₂Cl₂ → MoO₂Cl* + Cl*", "doubts": ["Some of these results are doubtful; see the notes after them."], "sort": "scission of its Mo–Cl bond", "bader_charge_of_the_gas's_atoms_at_its_end_e": -2.71, "vibrations": "calculated", "notes_on_the_results": {"doubts": ["No barrier was found on the path to its product, so its rate is an upper limit.", "Its reaction energy is that of a lower form of the product, to which no way was calculated."]}}, "other_reactions": [{"equation": "MoO₂Cl₂ → MoOCl* + O* + Cl*, in which further bonds part too", "doubts": ["Some of these results are doubtful; see the notes after them."], "notes_on_the_results": {"doubts": ["Another proposed path, which might be lower, came to nothing in DFT.", "One of its bonds parts where no saddle was located, so its saddle is that of another stage.", "Bonds other than its own changed too, and the energies include that."]}}], "notes_on_the_results": {"doubts": ["The bound molecule has a bond far longer than in the gas (Mo–Cl, by 27%), so it's only loosely called whole.", "The single point of the bound molecule has a force of 0.18 eV/Å, where the run that made its structure had 0.02. That run had no spin, and the single point has moments."]}}, "ZrO₂": {"cell": "1.33 nm², 126 atoms before the gas, 1×1 k-points and 540 eV", "doubts": ["Some of these results are doubtful; see the notes after them."], "whole_molecule": {"held_by": "2 bonds between its Mo and the face's O, 1 bond between its O and the face's Zr, 1 bond between its Cl and the face's Zr, 1 hydrogen bond between its O and the face's H and 1 hydrogen bond between its Cl and the face's H", "shortest_distances_Å": {"its Mo to the face's O": 2.0, "its O to the face's Zr": 2.25, "its Cl to the face's Zr": 2.89}, "its_most_stretched_bond": "Mo–Cl, by 14%", "bader_charge_of_the_bound_molecule_e": -0.31, "binding_energy_eV": {"r²SCAN+rVV10": -2.68, "rev-vdW-DF2": -2.22, "optB88-vdW": -2.38, "HSE06-D3(BJ)": -2.89, "ωB97M-V": -2.69, "spread": "0.67 eV (25%)"}, "vibrations": "calculated", "desorption": {"log10_prefactor_per_second_at_400_C": 17.7, "log10_rate_constant_per_second": {"r²SCAN+rVV10": [-6.8, -1.3, 2.1], "rev-vdW-DF2": [-2.5, 2.1, 4.9], "optB88-vdW": [-4.0, 0.9, 3.9], "HSE06-D3(BJ)": [-8.9, -2.9, 0.8], "ωB97M-V": [-6.9, -1.4, 2.1], "spread": [6.4, 5.0, 4.1]}}}, "fastest_reaction_by_r²SCAN+rVV10_at_400_C": {"equation": "O–H* + MoO₂Cl₂ → O–MoO₂Cl* + HCl", "doubts": ["Some of these results are doubtful; see the notes after them."], "sort": "exchange of its Cl with the face's O–H", "lengths_at_its_top_Å": {"O–H, parting": 0.98, "H–Cl, forming": 2.21, "Mo–O, forming": 2.03}, "reaction_energy_with_the_by_product_in_the_gas_eV": {"r²SCAN+rVV10": -1.97, "rev-vdW-DF2": -1.67, "optB88-vdW": -1.77, "HSE06-D3(BJ)": -2.13, "ωB97M-V": -1.94, "spread": "0.46 eV (23%)"}, "desorption_barrier_of_the_by_product_eV": {"r²SCAN+rVV10": 0.67, "rev-vdW-DF2": 0.58, "optB88-vdW": 0.64, "HSE06-D3(BJ)": 0.68, "ωB97M-V": 0.59, "spread": "0.10 eV (15%)"}, "vibrations": "calculated", "log10_prefactor_per_second_at_400_C": 12.3, "notes_on_the_results": {"doubts": ["One of its bonds parts where no saddle was located, so its saddle is that of another stage."]}}, "other_reactions": [{"equation": "MoO₂Cl₂ → MoO₂Cl* + Cl*", "notes_on_the_results": {"doubts": ["At 400 °C its product mostly falls back."]}}, {"equation": "O–H* + MoO₂Cl₂ → O–MoOCl₂(OH)*", "notes_on_the_results": {"doubts": ["At 400 °C its product mostly falls back."]}}], "notes_on_the_results": {"doubts": ["The face has rearranged under the bound molecule, in that 1 of its Zr–O bonds parted. The binding includes that, and no barrier to it was searched for."]}}}, "inhibitor_on_the_clean_surfaces": {"Mo(110)": {"whole_molecule": {"held_by": "10 bonds between its C and the face's Mo and 1 bond between its N and the face's Mo", "shortest_distances_Å": {"its C to the face's Mo": 2.2, "its N to the face's Mo": 2.3}, "its_most_stretched_bond": "C–C, by 5%", "bader_charge_of_the_bound_molecule_e": -0.97, "binding_energy_eV": {"r²SCAN+rVV10": -3.47, "rev-vdW-DF2": -3.16, "optB88-vdW": -2.94, "spread": "0.53 eV (15%)"}, "vibrations": "calculated", "desorption": {"log10_prefactor_per_second_at_400_C": 18.8, "log10_rate_constant_per_second": {"r²SCAN+rVV10": [-14.3, -6.9, -2.2], "rev-vdW-DF2": [-11.3, -4.6, -0.3], "optB88-vdW": [-9.2, -2.9, 1.0], "spread": [5.1, 4.0, 3.2]}}}, "fastest_reaction_by_r²SCAN+rVV10_at_400_C": {"equation": "aniline → NHPh* + H*, by N–H scission", "doubts": ["Some of these results are doubtful; see the notes after them."], "sort": "scission of its N–H bond", "lengths_at_its_top_Å": {"N–H, parting": 1.4}, "bader_charge_of_the_gas's_atoms_at_its_end_e": -1.69, "vibrations": "calculated", "log10_prefactor_per_second_at_400_C": 13.5, "notes_on_the_results": {"doubts": ["By r²SCAN+rVV10 at 400 °C its H could return within a second, so its rate holds only if that H is carried off.", "Its reaction energy is that of a lower form of the product, to which no way was calculated."]}}, "other_reactions": [{"equation": "aniline → C₆H₆N* + H*, by C–H scission"}]}, "ZrO₂": {"cell": "1.33 nm², 126 atoms before the gas, 1×1 k-points and 540 eV", "doubts": ["Some of these results are doubtful; see the notes after them."], "whole_molecule": {"held_by": "1 bond between its N and the face's Zr and 1 hydrogen bond between its H and the face's O", "shortest_distances_Å": {"its N to the face's Zr": 2.45, "its H to the face's O": 1.93}, "bader_charge_of_the_bound_molecule_e": 0.06, "binding_energy_eV": {"r²SCAN+rVV10": -1.61, "rev-vdW-DF2": -1.47, "optB88-vdW": -1.65, "HSE06-D3(BJ)": -1.82, "ωB97M-V": -1.69, "spread": "0.35 eV (22%)"}, "vibrations": "calculated", "desorption": {"log10_prefactor_per_second_at_400_C": 17.5, "log10_rate_constant_per_second": {"r²SCAN+rVV10": [3.3, 6.5, 8.5], "rev-vdW-DF2": [4.7, 7.6, 9.4], "optB88-vdW": [3.0, 6.2, 8.3], "HSE06-D3(BJ)": [1.3, 4.9, 7.2], "ωB97M-V": [2.6, 5.9, 8.0], "spread": [3.4, 2.7, 2.2]}}}, "fastest_reaction_by_r²SCAN+rVV10_at_400_C": {"equation": "OH* + aniline → NHPh* + H₂O", "sort": "condensation of its N–H with the face's O–H group", "lengths_at_its_top_Å": {"N–H, parting": 1.36, "H–O, forming": 1.17, "Zr–N, forming": 2.34}, "reaction_energy_with_the_by_product_in_the_gas_eV": {"r²SCAN+rVV10": 0.06, "rev-vdW-DF2": 0.13, "optB88-vdW": 0.01, "HSE06-D3(BJ)": -0.18, "ωB97M-V": -0.02, "spread": "0.31 eV"}, "desorption_barrier_of_the_by_product_eV": {"r²SCAN+rVV10": 1.26, "rev-vdW-DF2": 1.11, "optB88-vdW": 1.16, "HSE06-D3(BJ)": 1.22, "ωB97M-V": 1.22, "spread": "0.15 eV (12%)"}, "vibrations": "calculated", "log10_prefactor_per_second_at_400_C": 12.5}, "other_reactions": [{"equation": "aniline → NHPh* + H*, by N–H scission", "notes_on_the_results": {"doubts": ["At 400 °C its product mostly falls back."]}}], "notes_on_the_results": {"doubts": ["The face has rearranged under the bound molecule, in that 1 of its Zr–O bonds parted. The binding includes that, and no barrier to it was searched for."]}}}, "inhibitor_layers": {"Mo(110)": {"form": "a layer of C₆H₆N from aniline, held by N–Mo and C–Mo bonds (aniline → C₆H₆N* + ½ H₂)", "molecules_in_the_cell": 4, "molecules_per_nm2": 2.6, "height_Å": 2.8, "bonds_to_the_face": {"N–Mo": {"for_each_molecule": 2.2, "mean_Å": 2.29}, "C–Mo": {"for_each_molecule": 9.5, "mean_Å": 2.43}}, "share_of_the_face_hidden_from_above": 0.93, "widest_opening_from_above_Å": 1.1, "widest_opening_with_one_missing_Å": 4.7, "energy_of_adding_the_first_eV": {"r²SCAN+rVV10": -3.3, "rev-vdW-DF2": -3.06, "optB88-vdW": -2.84, "spread": "0.46 eV (14%)"}, "loss_by_H₂": {"equation": "C₆H₆N* + H₂ → aniline + H*", "doubts": ["Some of these results are doubtful; see the notes after them."], "note": "In r²SCAN+rVV10 its top is crossed far faster than this, and the rate is set by the escape of what leaves.", "reaction_energy_with_the_by_product_adsorbed_eV": {"r²SCAN+rVV10": -0.27, "rev-vdW-DF2": -0.11, "optB88-vdW": -0.04, "spread": "0.23 eV (85%)"}, "reaction_energy_with_the_by_product_in_the_gas_eV": {"r²SCAN+rVV10": 2.42, "rev-vdW-DF2": 2.2, "optB88-vdW": 2.02, "spread": "0.40 eV (17%)"}, "the_same_with_the_product_settled_to_a_lower_form_which_the_rates_do_not_use_eV": {"r²SCAN+rVV10": 2.03, "rev-vdW-DF2": 1.83, "optB88-vdW": 1.66, "spread": "0.37 eV (18%)"}, "vibrations": "calculated", "notes_on_the_results": {"doubts": ["A stretch of its way has no located saddle, and a higher one may lie there.", "One of its bonds parts where no saddle was located, so its saddle is that of another stage.", "The layer is crowded, in that its weakest molecule gains 0.5 eV less than a lone one in r²SCAN+rVV10. Any one molecule's loss can relieve that, so a fast loss may only thin the layer."]}}}, "ZrO₂": {"form": "a layer of C₆H₆N from aniline, held by N–Zr bonds, in place of some of the face's OH (aniline + OH* → C₆H₆N* + H₂O)", "molecules_in_the_cell": 3, "molecules_per_nm2": 2.3, "height_Å": 3.4, "bonds_to_the_face": {"N–Zr": {"for_each_molecule": 1.0, "mean_Å": 2.18}, "C–Zr": {"for_each_molecule": 0.3, "mean_Å": 2.8}}, "share_of_the_face_hidden_from_above": 0.75, "widest_opening_from_above_Å": 3.0, "widest_opening_with_one_missing_Å": 6.3, "face's_protons_left_in_the_cell": {"O–H": 3}, "energy_of_adding_the_first_eV": {"r²SCAN+rVV10": 0.06, "rev-vdW-DF2": 0.13, "optB88-vdW": 0.01, "HSE06-D3(BJ)": -0.19, "ωB97M-V": -0.02, "spread": "0.32 eV"}, "loss_by_heat": {"equation": "C₆H₆N* + H* → aniline", "note": "In r²SCAN+rVV10 its top is crossed far faster than this, and the rate is set by the escape of what leaves.", "reaction_energy_with_the_by_product_adsorbed_eV": {"r²SCAN+rVV10": -0.1, "rev-vdW-DF2": -0.18, "optB88-vdW": -0.2, "HSE06-D3(BJ)": -0.12, "ωB97M-V": -0.1, "spread": "0.10 eV (100%)"}, "reaction_energy_with_the_by_product_in_the_gas_eV": {"r²SCAN+rVV10": 1.62, "rev-vdW-DF2": 1.35, "optB88-vdW": 1.58, "HSE06-D3(BJ)": 1.8, "ωB97M-V": 1.77, "spread": "0.45 eV (28%)"}, "vibrations": "calculated", "log10_rate_per_molecule_per_second": {"r²SCAN+rVV10": [2.4, 5.8, 7.9], "rev-vdW-DF2": [4.4, 7.4, 9.2], "optB88-vdW": [2.1, 5.6, 7.7], "HSE06-D3(BJ)": [0.6, 4.4, 6.7], "ωB97M-V": [1.0, 4.7, 7.0], "spread": [3.0, 2.5]}}, "loss_by_H₂": {"equation": "C₆H₆N* + H₂ → aniline + H* (one of its paths)", "reaction_energy_with_the_by_product_in_the_gas_eV": {"r²SCAN+rVV10": 1.67, "rev-vdW-DF2": 1.54, "optB88-vdW": 1.78, "HSE06-D3(BJ)": 1.73, "ωB97M-V": 1.69, "spread": "0.24 eV (14%)"}, "vibrations": "calculated"}}}, "precursor_on_a_full_layer": {"Mo(110)": {"cell": "1.54 nm², with 140 atoms in the slab and its layer, 2×2 k-points and a cutoff of 540 eV", "doubts": ["Some of these results are doubtful; see the notes after them."], "whole_molecule": {"held_by": "the charge that it has traded with the surface, with hydrogen bonding of its O to an inhibitor's H", "shortest_distances_Å": {"its O to an inhibitor's H": 1.97}, "height_of_its_Mo_above_the_undisturbed_layer's_highest_heavy_atom_Å": 2.9, "bader_charge_of_the_bound_molecule_e": -0.64, "binding_energy_eV": {"r²SCAN+rVV10": -1.15, "rev-vdW-DF2": -0.97, "optB88-vdW": -1.16, "spread": "0.19 eV (17%)"}, "vibrations": "estimated", "desorption": {"log10_prefactor_per_second_at_400_C": 16.4, "log10_rate_constant_per_second": {"r²SCAN+rVV10": [6.7, 8.9, 10.3], "rev-vdW-DF2": [8.4, 10.2, 11.3], "optB88-vdW": [6.6, 8.8, 10.2], "spread": [1.8, 1.4, 1.1]}}}, "fastest_reaction_by_r²SCAN+rVV10_at_400_C": {"equation": "[C₆H₅N]H* + MoO₂Cl₂ → [C₆H₅N]MoO₂Cl* + HCl, where the inhibitor's group is in square brackets", "sort": "an attack at the inhibitor's own N–H", "lengths_at_its_top_Å": {"N–H, parting": 1.59, "H–Cl, forming": 1.43, "Mo–N, forming": 1.98}, "reaction_energy_with_the_by_product_in_the_gas_eV": {"r²SCAN+rVV10": 0.08, "rev-vdW-DF2": 0.19, "optB88-vdW": 0.11, "spread": "0.11 eV"}, "desorption_barrier_of_the_by_product_eV": {"r²SCAN+rVV10": 0.6, "rev-vdW-DF2": 0.52, "optB88-vdW": 0.55, "spread": "0.08 eV (13%)"}, "vibrations": "estimated", "log10_prefactor_per_second_at_400_C": 11.5}, "other_reactions": [{"equation": "MoO₂Cl₂ → MoOCl₂* + O*", "doubts": ["Some of these results are doubtful; see the notes after them."], "r²SCAN+rVV10": {"reaction_energy_eV": -1.22}, "notes_on_the_results": {"doubts": ["At 400 °C its product mostly falls back.", "The search moved inhibitors by up to 1.8 Å across the face, and the energies include that. No barrier to those moves was calculated, so the layer may block more than this shows."]}}], "notes_on_the_results": {"doubts": ["The bound precursor is partly or wholly an ion, with no bond to the face or the layer. Such ions repel, so this binding holds only for about one to a cell, and doesn't show that they would fill the sites. No hybrid checked that transfer of charge, which semilocal functionals tend to overstate."]}}, "ZrO₂": {"note": "These take the layer as given, though r²SCAN+rVV10 doesn't show it to stay at 250 or 400 or 550 °C.", "cell": "1.33 nm², with 159 atoms in the slab and its layer, 1×1 k-points and a cutoff of 540 eV", "doubts": ["Some of these results are doubtful; see the notes after them."], "not_searched": ["The clean face's reaction O–H* + MoO₂Cl₂ → O–MoOCl₂(OH)* wasn't searched here.", "The clean face's reaction MoO₂Cl₂ → MoO₂Cl* + Cl* wasn't searched here.", "The products of an attack at the N that anchors the inhibitor, with a ligand going to the face's Zr were only the bound precursor, with a bridging ligand."], "whole_molecule": {"held_by": "bonding of its Mo to the face's O, bonding of its O to the face's Zr, bonding of its Mo to an inhibitor's N, bonding of its Cl to the face's Zr, hydrogen bonding of its O to the face's H, hydrogen bonding of its Cl to an inhibitor's H, hydrogen bonding of its Cl to the face's H and hydrogen bonding of its O to an inhibitor's H", "shortest_distances_Å": {"its Mo to an inhibitor's N": 2.27, "its O to the face's Zr": 2.33, "its Mo to the face's O": 2.07}, "bader_charge_of_the_bound_molecule_e": -0.4, "binding_energy_eV": {"r²SCAN+rVV10": -2.2, "rev-vdW-DF2": -1.83, "optB88-vdW": -2.0, "HSE06-D3(BJ)": -2.31, "spread": "0.48 eV (22%)"}, "vibrations": "estimated", "desorption": {"log10_prefactor_per_second_at_400_C": 18.7, "log10_rate_constant_per_second": {"r²SCAN+rVV10": [-1.9, 2.7, 5.6], "rev-vdW-DF2": [5.5, 7.9], "optB88-vdW": [0.1, 4.2, 6.8], "HSE06-D3(BJ)": [-2.9, 1.9, 5.0]}}}, "notes_on_the_results": {"doubts": ["The search moved inhibitors by up to 4.4 Å across the face, and the energies include that. No barrier to those moves was calculated, so the layer may block more than this shows.", "D3's coefficients for Mo switch near these structures, by a step of about 0.13 eV for each such atom, so HSE06-D3(BJ)'s values are less sure."]}}}, "precursor_on_a_layer_with_one_molecule_missing": {"Mo(110)": {"cell": "1.54 nm², with 127 atoms in the slab and its layer, 2×2 k-points and a cutoff of 540 eV", "not_searched": ["No further reaction was searched, since in the learned potential the precursor reacts freely with the face itself."], "whole_molecule": {"held_by": "bonding of its Mo to the face's Mo, bonding of its O to the face's Mo and bonding of its Cl to the face's Mo", "shortest_distances_Å": {"its Mo to the face's Mo": 2.38, "its O to the face's Mo": 2.07}, "height_of_its_Mo_above_the_undisturbed_layer's_highest_heavy_atom_Å": -0.3, "bader_charge_of_the_bound_molecule_e": -2.29, "binding_energy_eV": {"r²SCAN+rVV10": -5.66, "rev-vdW-DF2": -5.1, "optB88-vdW": -5.16, "spread": "0.56 eV (10%)"}, "vibrations": "estimated", "desorption": {"log10_prefactor_per_second_at_400_C": 18.2, "log10_rate_constant_per_second": {"r²SCAN+rVV10": [-35.3, -23.4, -15.8], "rev-vdW-DF2": [-29.9, -19.2, -12.4], "optB88-vdW": [-30.5, -19.6, -12.8], "spread": [5.4, 4.2, 3.4]}}}, "fastest_reaction_by_r²SCAN+rVV10_at_400_C": {"equation": "MoO₂Cl₂ → MoO₂Cl* + Cl*", "doubts": ["Some of these results are doubtful; see the notes after them."], "sort": "scission of its Mo–Cl bond", "lengths_at_its_top_Å": {"Mo–Cl, parting": 2.71}, "reaction_energy_eV": {"r²SCAN+rVV10": -5.62, "rev-vdW-DF2": -5.02, "optB88-vdW": -5.02, "spread": "0.60 eV (11%)"}, "vibrations": "from the clean face and estimated", "log10_prefactor_per_second_at_400_C": 13.2, "notes_on_the_results": {"doubts": ["By r²SCAN+rVV10 at 400 °C its product mostly falls back, so its rate rests on the assumed further step, and would be higher if that is quicker, as when its parts move apart on the metal or one of them desorbs."]}}}, "ZrO₂": {"note": "These take the layer as given, though r²SCAN+rVV10 doesn't show it to stay at 250 or 400 or 550 °C.", "cell": "1.33 nm², with 148 atoms in the slab and its layer, 1×1 k-points and a cutoff of 540 eV", "doubts": ["Some of these results are doubtful; see the notes after them."], "not_searched": ["The clean face's reaction O–H* + MoO₂Cl₂ → O–MoOCl₂(OH)* wasn't searched here.", "The clean face's reaction MoO₂Cl₂ → MoO₂Cl* + Cl* wasn't searched here."], "whole_molecule": {"held_by": "bonding of its Mo to the face's O, bonding of its O to the face's Zr and hydrogen bonding of its Cl to the face's H", "shortest_distances_Å": {"its O to the face's Zr": 2.34, "its Mo to the face's O": 2.05}, "height_of_its_Mo_above_the_undisturbed_layer's_highest_heavy_atom_Å": -1.1, "bader_charge_of_the_bound_molecule_e": -0.24, "binding_energy_eV": {"r²SCAN+rVV10": -2.16, "rev-vdW-DF2": -1.82, "optB88-vdW": -2.04, "HSE06-D3(BJ)": -2.31, "spread": "0.49 eV (23%)"}, "vibrations": "estimated", "desorption": {"log10_prefactor_per_second_at_400_C": 18.7, "log10_rate_constant_per_second": {"r²SCAN+rVV10": [-1.5, 3.0, 5.9], "rev-vdW-DF2": [1.8, 5.6, 8.0], "optB88-vdW": [-0.4, 3.9, 6.6], "HSE06-D3(BJ)": [-3.0, 1.9, 4.9], "spread": [4.8, 3.1]}}}, "fastest_reaction_by_r²SCAN+rVV10_at_400_C": {"equation": "[C₆H₅N]H* + MoO₂Cl₂ → [C₆H₅N]MoO₂Cl* + HCl, where the inhibitor's group is in square brackets", "doubts": ["Some of these results are doubtful; see the notes after them."], "sort": "an attack at the inhibitor's own N–H", "reaction_energy_with_the_by_product_in_the_gas_eV": {"r²SCAN+rVV10": -1.74, "rev-vdW-DF2": -1.47, "optB88-vdW": -1.61, "HSE06-D3(BJ)": -1.99, "spread": "0.52 eV (30%)"}, "vibrations": "estimated", "notes_on_the_results": {"doubts": ["No barrier was found on the path to its product, so its rate is an upper limit.", "That nothing hinders its way from the gas is the learned potential's finding alone.", "In the learned potential its products didn't keep the equation's bonds while they lay together on the surface, so only their energy apart is given."]}}, "other_reactions": [{"equation": "O–H* + MoO₂Cl₂ → O–MoO₂Cl* + HCl", "doubts": ["Some of these results are doubtful; see the notes after them."], "r²SCAN+rVV10": {"reaction_energy_with_the_by_product_in_the_gas_eV": -0.81}, "notes_on_the_results": {"doubts": ["It rises to its products, with no saddle.", "In the learned potential its products didn't keep the equation's bonds while they lay together on the surface, so only their energy apart is given.", "Other bonds changed too, or an inhibitor was pushed up, and the energies include that."]}}, {"equation": "MoO₂Cl₂ → its products* (Mo–Cl parted)", "doubts": ["Some of these results are doubtful; see the notes after them."], "r²SCAN+rVV10": {"reaction_energy_eV": -2.4}, "notes_on_the_results": {"doubts": ["No barrier was found.", "At 400 °C its product mostly falls back.", "That nothing hinders its way from the gas is the learned potential's finding alone."]}}], "notes_on_the_results": {"doubts": ["Other bonds changed too, or an inhibitor was pushed up, and the energies include that.", "D3's coefficients for Mo switch near these structures, by a step of about 0.12 eV for each such atom, so HSE06-D3(BJ)'s values are less sure."]}}}, "comparison": {"about": "These are calculated steps on ideal slabs, and no forecast of whether or where a film grows, even where the methods agree. A rule that we built on such steps called 22 of 50 published cases of selective deposition rightly (44%), where always saying “no selectivity” gets 25. What follows comes from the same states as the rates above. The precursor's uptake is how often an empty site gains it for at least a second. Where the bound molecule stays that long, every collision is assumed to count, less any that a calculated saddle before that state turns back. Otherwise it's the collisions times the chance of its likeliest reaction that leaves its central atom there. It has a range where a product can fall back or carry that atom off, or where the whole molecule, if it ignored its neighbours, would fill most sites but leaves within a second, as the further step that uses that state up takes a second or no time. Where r²SCAN+rVV10 has a by-product leave within that second, its calculated exit is the further step, and gives no range. By our own criterion the inhibitor stays where a lone molecule takes the layer's form within 100 s at 100 Pa, and then can't return to the gas within a second. A form that loses an H to a metal, or an acidic one to a bare metallic nitride's N or a metal's adsorbed O (whose hop to the metal is assumed), stays instead unless it's over 0.2 eV uphill in free energy, with that H adsorbed or gone as H₂ at 0.1 Pa, and always where we lack the H's energy. The layer is then taken to be complete, unless heat removes one of its molecules, or takes one over the top of a scission on a metal (other than a β hydrogen's), within a second, which may only thin it, and the precursor then has no rate. Nor has it where a form that wouldn't last crosses such a top, or loses one of two fragments other than H, sooner than it returns to the gas. Otherwise, where no form stays the surface is taken to be clean, though a few molecules may still break there, and where only another form does, whose layer wasn't calculated, the precursor has no rate. A layer is full by our own cut-off on what a further molecule gains, and a missing molecule's site is as it was before the inhibitor came. Further bonds, cross-links and reactions of a molecule's leftover ligands are left out, and only a few sorts of loss were searched. A form that has given off a by-product is assumed not to return, though on a hydroxylated oxide it might, by taking a neighbouring OH's proton.", "the_inhibitor's_fate": {"Mo(110)": {"note": "These leave out its decomposition, which has no calculated rate.", "r²SCAN+rVV10": ["stays unless it decomposes", "stays unless it decomposes", "stays unless it decomposes"], "rev-vdW-DF2": ["stays unless it decomposes", "stays unless it decomposes", "stays unless it decomposes"], "optB88-vdW": ["stays unless it decomposes", "stays unless it decomposes", "stays unless it decomposes"]}, "ZrO₂": {"r²SCAN+rVV10": ["thins or decomposes", "thins or decomposes", "thins or decomposes"], "rev-vdW-DF2": ["thins or decomposes", "thins or decomposes", "thins or decomposes"], "optB88-vdW": ["thins or decomposes", "thins or decomposes", "thins or decomposes"], "HSE06-D3(BJ)": ["thins or decomposes", "thins or decomposes", "thins or decomposes"], "ωB97M-V": ["thins or decomposes", "thins or decomposes", "thins or decomposes"]}}, "log10_of_the_precursor's_uptake_on_Mo(110)_over_that_on_ZrO₂": {"without the inhibitor": {"r²SCAN+rVV10": [0.0, 0.0, 0.0], "rev-vdW-DF2": [0.0, 0.0, 0.0], "optB88-vdW": [0.0, 0.0, 0.0], "spread": [0.0, 0.0, 0.0]}}, "at_400_C": {"the inhibitor": "By r²SCAN+rVV10, on Mo(110) the inhibitor stays unless it decomposes, and on ZrO₂ it thins or decomposes. On Mo(110) no rate is given for the layer's loss by heat. On ZrO₂ heat removes a better-held molecule of the layer in about 10^-6 s (C₆H₆N* + H* → aniline, +1.6 eV). What that leaves can differ from the calculated gap. The film's own surface is like Mo(110), so in this model further doses of the inhibitor would fare on the film as they do there.", "without the inhibitor": "By r²SCAN+rVV10, on Mo(110) the precursor binds by 5.1 eV and stays, and is assumed to be taken up at every collision, which is an upper limit, as any barrier on its way in is left out. On Mo(110) its bound state already has a bond far longer than in the gas, and so is partly reacted. On ZrO₂ the precursor binds by 2.7 eV and stays, and is assumed to be taken up at every collision, which is an upper limit, as any barrier on its way in is left out. On ZrO₂ the face has to rearrange to reach its bound state. Its calculated uptake is within tenfold on the two by all 3 methods. It's over 1 s⁻¹ on both by all 3 methods."}}, "run_times": {"about": "Measured hours of all the calculations that this pair draws on, most of which other records share. A card is a GPU.", "programs": ["dft", "dft", "PET-MAD-S 1.6.0", "simple-dftd3 1.7"], "r²SCAN+rVV10": {"core_hours": 1125.66, "card_hours": 0.94}, "rev-vdW-DF2": {"core_hours": 142.75}, "optB88-vdW": {"core_hours": 136.45}, "HSE06-D3(BJ)": {"core_hours": 9.75, "card_hours": 0.25}, "ωB97M-V": {"core_hours": 1.83, "card_hours": 0.49}, "searches, and other runs": {"core_hours": 549.14, "card_hours": 0.31}}}